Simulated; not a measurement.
{"formula": "C16H12Cl2N4Zn", "space_group": "P-1", "property": "electric field gradients and quadrupole couplings", "method": {"name": "r²SCAN+rVV10", "program": "dft", "known_error": "In our tests on 74 crystals, 83 quadrupole couplings of various elements lay typically 10% from the measured ones, and within 25% four times in five, though small ones can be far off."}, "notes": ["The gradients are for atoms at rest. Vzz is the tensor's principal value of largest size. A coupling is the size of eQVzz/h, for the isotope's tabulated quadrupole moment Q (Stone, IAEA, INDC(NDS)-0833, 2021). A site's number counts its element's sites in the structure's order.", "Our tests had no ²H, and no ¹⁴N in a molecule. Where water or a CH₃, NH₃ or NH₄ group turns, a measured coupling is an average, and can be far smaller.", "The remaining notes are on the crystal's structure and ground state.", "In a crystal of molecules, the gap in r²SCAN+rVV10 was typically 35 to 45% narrower than by G₀W₀ in our tests."], "caution": "Some of these results are doubtful; see the notes after them.", "structure": {"cell": {"a": 7.854, "b": 8.758, "c": 11.67, "alpha": 83.31, "beta": 87.29, "gamma": 72.96}, "sites": [["Zn", "2i", 0.1464, 0.3361, 0.2448], ["C", "2i", 0.2042, 0.1577, 0.4721], ["C", "2i", 0.2337, 0.4741, 0.0189], ["C", "2i", 0.231, 0.9867, 0.9825], ["C", "2i", 0.2783, 0.096, 0.5813], ["C", "2i", 0.2642, 0.6633, 0.5023], ["C", "2i", 0.3239, 0.4926, 0.9133], ["C", "2i", 0.2951, 0.8526, 0.0591], ["C", "2i", 0.3258, 0.0122, 0.88], ["C", "2i", 0.341, 0.595, 0.6102], ["C", "2i", 0.3408, 0.7585, 0.4282], ["C", "2i", 0.4261, 0.2795, 0.4299], ["C", "2i", 0.4488, 0.2362, 0.0701], ["C", "2i", 0.4829, 0.9023, 0.8533], ["C", "2i", 0.4583, 0.7395, 0.0355], ["C", "2i", 0.5015, 0.2122, 0.5401], ["C", "2i", 0.4931, 0.6231, 0.6441], ["N", "2i", 0.2762, 0.2475, 0.398], ["N", "2i", 0.2943, 0.3488, 0.0957], ["N", "2i", 0.4245, 0.1206, 0.6145], ["N", "2i", 0.4755, 0.3902, 0.8867], ["H", "2i", 0.0872, 0.1312, 0.4441], ["H", "2i", 0.1139, 0.5651, 0.0417], ["H", "2i", 0.1076, 0.0753, 0.0021], ["H", "2i", 0.1464, 0.6362, 0.4763], ["H", "2i", 0.2151, 0.0227, 0.6404], ["H", "2i", 0.2679, 0.5975, 0.8526], ["H", "2i", 0.2247, 0.8318, 0.1388], ["H", "2i", 0.2745, 0.1207, 0.8219], ["H", "2i", 0.2796, 0.5174, 0.6658], ["H", "2i", 0.2859, 0.8101, 0.3441], ["H", "2i", 0.446, 0.4342, 0.2743], ["H", "2i", 0.4448, 0.0757, 0.2253], ["Cl", "2i", -0.0022, 0.5927, 0.2619], ["Cl", "2i", -0.0021, 0.1588, 0.2266]], "relaxed_in": "r²SCAN+rVV10", "starting_structure": "a measured one from the Crystallography Open Database"}, "values": {"sites": {"Zn": {"Vzz_1e21_V_per_m2": 2.9, "asymmetry": 0.5, "isotope": "67Zn", "quadrupole_coupling_size_MHz": 8.55, "highest_NQR_line_MHz": 2.46}, "C1": {"Vzz_1e21_V_per_m2": 3.35, "asymmetry": 0.71}, "C2": {"Vzz_1e21_V_per_m2": 3.3, "asymmetry": 0.69}, "C3": {"Vzz_1e21_V_per_m2": 3.58, "asymmetry": 0.1}, "C4": {"Vzz_1e21_V_per_m2": 3.11, "asymmetry": 0.5}, "C5": {"Vzz_1e21_V_per_m2": 3.46, "asymmetry": 0.1}, "C6": {"Vzz_1e21_V_per_m2": 3.23, "asymmetry": 0.55}, "C7": {"Vzz_1e21_V_per_m2": 2.91, "asymmetry": 0.34}, "C8": {"Vzz_1e21_V_per_m2": 3.6, "asymmetry": 0.09}, "C9": {"Vzz_1e21_V_per_m2": 3.68, "asymmetry": 0.14}, "C10": {"Vzz_1e21_V_per_m2": 2.94, "asymmetry": 0.33}, "C11": {"Vzz_1e21_V_per_m2": -2.62, "asymmetry": 0.68}, "C12": {"Vzz_1e21_V_per_m2": -2.62, "asymmetry": 0.64}, "C13": {"Vzz_1e21_V_per_m2": 2.85, "asymmetry": 0.34}, "C14": {"Vzz_1e21_V_per_m2": 2.43, "asymmetry": 0.89}, "C15": {"Vzz_1e21_V_per_m2": 2.41, "asymmetry": 0.87}, "C16": {"Vzz_1e21_V_per_m2": 2.76, "asymmetry": 0.36}, "N1": {"Vzz_1e21_V_per_m2": -6.15, "asymmetry": 0.27, "isotope": "14N", "quadrupole_coupling_size_MHz": 3.04, "highest_NQR_line_MHz": 2.48}, "N2": {"Vzz_1e21_V_per_m2": -6.05, "asymmetry": 0.27, "isotope": "14N", "quadrupole_coupling_size_MHz": 2.99, "highest_NQR_line_MHz": 2.45}, "N3": {"Vzz_1e21_V_per_m2": -10.6, "asymmetry": 0.49, "isotope": "14N", "quadrupole_coupling_size_MHz": 5.25, "highest_NQR_line_MHz": 4.58}, "N4": {"Vzz_1e21_V_per_m2": -10.5, "asymmetry": 0.49, "isotope": "14N", "quadrupole_coupling_size_MHz": 5.18, "highest_NQR_line_MHz": 4.52}, "H1": {"Vzz_1e21_V_per_m2": 2.72, "asymmetry": 0.07, "isotope": "2H", "quadrupole_coupling_size_MHz": 0.188, "highest_NQR_line_MHz": 0.144}, "H2": {"Vzz_1e21_V_per_m2": 2.73, "asymmetry": 0.07, "isotope": "2H", "quadrupole_coupling_size_MHz": 0.188, "highest_NQR_line_MHz": 0.144}, "H3": {"Vzz_1e21_V_per_m2": 2.84, "asymmetry": 0.05, "isotope": "2H", "quadrupole_coupling_size_MHz": 0.196, "highest_NQR_line_MHz": 0.149}, "H4": {"Vzz_1e21_V_per_m2": 2.81, "asymmetry": 0.04, "isotope": "2H", "quadrupole_coupling_size_MHz": 0.194, "highest_NQR_line_MHz": 0.148}, "H5": {"Vzz_1e21_V_per_m2": 2.68, "asymmetry": 0.08, "isotope": "2H", "quadrupole_coupling_size_MHz": 0.185, "highest_NQR_line_MHz": 0.142}, "H6": {"Vzz_1e21_V_per_m2": 2.65, "asymmetry": 0.07, "isotope": "2H", "quadrupole_coupling_size_MHz": 0.183, "highest_NQR_line_MHz": 0.141}, "H7": {"Vzz_1e21_V_per_m2": 2.85, "asymmetry": 0.05, "isotope": "2H", "quadrupole_coupling_size_MHz": 0.197, "highest_NQR_line_MHz": 0.15}, "H8": {"Vzz_1e21_V_per_m2": 2.8, "asymmetry": 0.04, "isotope": "2H", "quadrupole_coupling_size_MHz": 0.194, "highest_NQR_line_MHz": 0.147}, "H9": {"Vzz_1e21_V_per_m2": 2.76, "asymmetry": 0.05, "isotope": "2H", "quadrupole_coupling_size_MHz": 0.191, "highest_NQR_line_MHz": 0.145}, "H10": {"Vzz_1e21_V_per_m2": 2.86, "asymmetry": 0.05, "isotope": "2H", "quadrupole_coupling_size_MHz": 0.198, "highest_NQR_line_MHz": 0.151}, "H11": {"Vzz_1e21_V_per_m2": 2.77, "asymmetry": 0.07, "isotope": "2H", "quadrupole_coupling_size_MHz": 0.191, "highest_NQR_line_MHz": 0.147}, "H12": {"Vzz_1e21_V_per_m2": 2.82, "asymmetry": 0.06, "isotope": "2H", "quadrupole_coupling_size_MHz": 0.195, "highest_NQR_line_MHz": 0.149}, "Cl1": {"Vzz_1e21_V_per_m2": 11.3, "asymmetry": 0.05, "Vzz_axis": "towards a neighbouring Zn", "isotope": "35Cl", "quadrupole_coupling_size_MHz": 22.3, "highest_NQR_line_MHz": 11.2}, "Cl2": {"Vzz_1e21_V_per_m2": 11.5, "asymmetry": 0.09, "Vzz_axis": "towards a neighbouring Zn", "isotope": "35Cl", "quadrupole_coupling_size_MHz": 22.6, "highest_NQR_line_MHz": 11.3}}}, "ground_state": {"method": "r²SCAN+rVV10", "program": "dft", "energy_above_hull_meV_per_atom": 232, "magnetic_order": "none"}, "notes_on_the_results": {"notes": ["By Löwdin's projections, Cl1's p orbital along the axis of Vzz holds 1.80 electrons, and the two across it 1.96 each on average; Cl2's p orbital along the axis of Vzz holds 1.80 electrons, and the two across it 1.95 each on average. These counts move charge from anions to cations, so they compare only between sites with like neighbours, and to about 0.03 electron. In our tests an imbalance of under 0.2 electron followed the gradient poorly.", "Where the asymmetry is near 1, Vzz's sign and axis say little.", "The remaining notes are on the crystal's structure and ground state.", "Its volume ends 6% smaller than in the measured structure from which it began. The calculation leaves out thermal and zero-point expansion."]}, "run_times": {"this_property": ["r²SCAN+rVV10 single point with electric field gradients (70 atoms, 60 k-points): 74 s on 16 vCPUs (Intel Xeon).", "r²SCAN+rVV10 single point (70 atoms, 60 k-points): 69 s on 16 vCPUs (Intel Xeon).", "Together these used 38 vCPU-minutes."]}}